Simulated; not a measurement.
{"formula": "Ac2NiO4", "space_group": "I4/mmm", "property": "phonon spectrum", "method": {"name": "harmonic phonons by finite displacements in r²SCAN+U", "program": "The DFT code for the forces and phonopy 4.13 for the dynamical matrices, with our own scripts for the force constants, their interpolation and the sums", "known_error": "In our tests of r²SCAN on magnetic insulators, mostly with a U, the highest optical frequency at Γ, without any longitudinal shift, was typically 1% from the measured one and at worst 35% (17 crystals), and the entropy, which lacks the spins' part, up to 22% too low (4). Those tests had phonopy's usual interpolation, and not this one, which hasn't been tested against measurement. It's least sure for the softest sound waves, which it can make too stiff or too soft, and so for the displacements, above all in layers, chains or molecules."}, "notes": ["The force constants are from frozen waves at 5 distinct wavevectors, on a superlattice that is at least 7 Å across.", "Its magnetic state has less symmetry than its space group, as has any distortion that comes with it, which can split modes, and where it makes two kinds of one named point, the softer is listed.", "The LO–TO splitting is from Born charges and ε∞ found by perturbation theory with PBEsol+U, on the crystal as relaxed in PBEsol+U, with a U of 6.2 eV on Ni, so the longitudinal modes and the highest frequency are less sure than the rest.", "The optical frequencies at Γ are without the shift of the longitudinal modes.", "On a superlattice under 10 Å across the displacements may be off by 5% or more, since it has few of the long waves on which they rest.", "The sums over the modes are given whether or not the crystal survives to each temperature, and leave out anharmonicity, thermal expansion and the spins' part.", "An instability between the calculated wavevectors could be missed, as could a weak one to a uniform strain.", "The Debye temperature is that of a Debye spectrum with the same mean frequency, and can lie far from the usual one, which rests on the sound waves.", "Wavevectors q are in the reciprocal axes of the conventional cell.", "The vibrations are calculated without spin–orbit coupling, which can shift them with such heavy atoms.", "The remaining notes are on the crystal's structure and ground state.", "In our tests on oxides of divalent Mn or Ni, the gap in r²SCAN with a U was mostly too narrow, by up to 1.8 eV.", "r²SCAN+U can choose the wrong magnetic order, or give one to a crystal that really has none."], "values": {"has_imaginary_modes": false, "highest_frequency_cm-1": 683, "optical_frequencies_at_gamma_cm-1": [65, 65, 116, 117, 128, 178, 212, 212, 214, 214, 230, 275, 344, 344, 393, 469, 617, 617], "highest_longitudinal_frequency_at_gamma_cm-1": 649, "frequencies_at_zone_boundary_cm-1": {"q = (1/2, 1/2, 0)": [39, 80, 90, 97, 97, 128, 128, 144, 173, 178, 220, 259, 292, 305, 330, 335, 340, 359, 471, 505, 683], "q = (0, 0, 1)": [53, 53, 59, 59, 111, 124, 132, 136, 136, 157, 157, 245, 245, 273, 343, 343, 373, 474, 514, 617, 617], "q = (1/2, 0, 1/2)": [58, 61, 73, 86, 115, 128, 161, 167, 169, 222, 244, 264, 284, 306, 323, 331, 355, 425, 466, 612, 627]}, "dispersion_cm-1": {"(ζ, 0, 0)": {"ζ = 0": [0, 0, 0, 65, 65, 117, 128, 178, 204, 212, 212, 214, 230, 240, 275, 344, 393, 445, 469, 617, 649], "ζ = 1/4*": [46, 57, 63, 71, 102, 135, 142, 156, 186, 221, 235, 243, 258, 259, 306, 335, 369, 450, 455, 614, 639], "ζ = 1/2*": [59, 61, 66, 93, 122, 125, 146, 169, 177, 223, 255, 263, 275, 303, 323, 338, 351, 428, 464, 612, 627], "ζ = 3/4*": [53, 58, 62, 95, 110, 128, 135, 148, 154, 187, 216, 256, 277, 277, 334, 338, 376, 436, 471, 615, 634], "ζ = 1": [53, 53, 59, 59, 111, 124, 132, 136, 136, 157, 157, 245, 245, 273, 343, 343, 373, 474, 514, 617, 617]}, "(ζ, ζ, 0)": {"ζ = 0": [0, 0, 0, 65, 65, 117, 128, 178, 204, 212, 212, 214, 230, 240, 275, 344, 393, 445, 469, 617, 649], "ζ = 1/8*": [41, 52, 64, 66, 70, 133, 138, 165, 196, 209, 225, 229, 247, 256, 289, 331, 381, 453, 457, 604, 654], "ζ = 1/4*": [65, 74, 77, 82, 97, 141, 146, 171, 172, 209, 241, 260, 267, 287, 308, 309, 360, 425, 463, 570, 666], "ζ = 3/8*": [61, 80, 91, 93, 100, 133, 134, 150, 174, 210, 216, 266, 284, 309, 321, 322, 341, 381, 468, 527, 678], "ζ = 1/2": [39, 80, 90, 97, 97, 128, 128, 144, 173, 178, 220, 259, 292, 305, 330, 335, 340, 359, 471, 505, 683]}, "(0, 0, ζ)": {"ζ = 0": [0, 0, 0, 65, 65, 116, 117, 128, 178, 212, 212, 214, 214, 275, 344, 344, 393, 462, 503, 617, 617], "ζ = 1/4*": [18, 18, 32, 65, 65, 118, 118, 128, 174, 197, 197, 226, 226, 275, 344, 344, 389, 464, 504, 617, 617], "ζ = 1/2*": [33, 33, 64, 64, 64, 123, 123, 126, 163, 180, 180, 236, 236, 274, 343, 343, 382, 469, 508, 617, 617], "ζ = 3/4*": [46, 46, 62, 62, 92, 125, 130, 130, 147, 165, 165, 242, 243, 273, 343, 343, 376, 473, 512, 617, 617], "ζ = 1": [53, 53, 59, 59, 111, 124, 132, 136, 136, 157, 157, 245, 245, 273, 343, 343, 373, 474, 514, 617, 617]}}, "density_of_states": {"bin_width_cm-1": 40, "percent_of_modes": [0, 14, 9, 14, 7, 6, 9, 8, 10, 3, 2, 5, 1, 1, 2, 3, 4, 0]}, "mean_frequency_cm-1": 256, "mean_frequency_by_element_cm-1": {"Ni": 241, "Ac": 102, "O": 337}, "debye_temperature_of_the_mean_frequency_K": 491, "widest_gap_cm-1": 0, "zero_point_energy_meV_per_atom": 47.6, "vibrational_free_energy_meV_per_atom": {"50 K": 47, "100 K": 44, "200 K": 29, "298 K": 5, "600 K": -108, "1000 K": -315}, "vibrational_entropy_J_per_K_mol_atoms": {"50 K": 2.9, "100 K": 8.8, "200 K": 19.3, "298 K": 27.3, "600 K": 43.3, "1000 K": 55.7}, "isochoric_heat_capacity_J_per_K_mol_atoms": {"50 K": 5.5, "100 K": 11.7, "200 K": 18.5, "298 K": 21.4, "600 K": 23.9, "1000 K": 24.6}, "isochoric_specific_heat_at_298_K_J_per_g_K": 0.259, "mean_on_site_force_constant_N_per_m": {"Ni": 255, "Ac": 175, "O": 129}, "rms_displacement_along_one_axis_at_298_K_Å": {"Ni": 0.076, "Ac": 0.072, "O": 0.099}, "rms_displacement_along_one_axis_at_0_K_Å": {"Ni": 0.04, "Ac": 0.03, "O": 0.063}, "rms_displacement_by_axis_at_298_K_Å": {"Ni": {"c": 0.108, "perpendicular to c": 0.054}, "Ac": {"c": 0.06, "perpendicular to c": 0.077}, "O": {"c": 0.093, "perpendicular to c": 0.102}}}, "structure": {"cell": {"a": 3.947, "c": 13.11}, "sites": [["Ni", "2a", 0, 0, 0], ["Ac", "4e", 0, 0, 0.3643], ["O", "4c", 0, 0.5, 0], ["O", "4e", 0, 0, 0.1737]], "relaxed_in": "r²SCAN+U (U = 2.4 eV on Ni)", "starting_structure": "a calculated one from the Alexandria database"}, "ground_state": {"method": "r²SCAN+U", "program": "dft", "energy_above_hull_meV_per_atom": 0, "magnetic_order": "antiferromagnetic"}, "notes_on_the_results": {"notes": ["For the interpolation, each force constant, apart from the dipoles' part, which is summed by Ewald's method, is shared among its pair's periodic images, with weights that fall as the seventh power of their distance, and the shares are then adjusted to meet Born and Huang's conditions of rotational invariance and zero stress. That leaves the modes at the superlattice's own wavevectors as they were calculated.", "The zone's boundary is listed only where a wave doubles the cell. The softest mode there has 53% of its kinetic energy on O and 47% on Ac, and moves the atoms mostly perpendicular to c. O moves furthest.", "The spectrum has no gap wider than 6 cm⁻¹.", "The forces are those of its calculated antiferromagnetic order at 0 K.", "The dispersion's lines are in the reciprocal axes of the conventional cell, and run from Γ up to the wave that doubles the primitive cell. A point with * is interpolated, which is least sure for the lowest branches, and can make a real mode imaginary, or an imaginary one real. At ζ = 0 the longitudinal modes have their shift for that direction. On a superlattice under 10 Å across, a low mode with * can be off by half or more, as one was in our test of HfVGe. The moments make some equivalent directions unlike. Each line is only one of those, and its indices don't say which."]}, "run_times": {"this_property": ["r²SCAN+U single point (14 atoms, 128 k-points, spin-polarised): 48 s on 4 vCPUs (AMD EPYC).", "r²SCAN+U single point, 35 runs (spin-polarised): from 40 s (14 atoms, 128 k-points) to 3.0 min (28 atoms, 64 k-points) on 16 vCPUs, summing to 51 min.", "PBEsol+U single point, 2 runs (14 atoms, spin-polarised): 10 s (48 k-points) and 23 s (200 k-points) on 4 vCPUs (AMD EPYC).", "PBEsol+U relaxation (14 atoms, 48 k-points, spin-polarised, 7 steps): 50 s on 4 vCPUs (AMD EPYC).", "PBEsol+U single point with band energies (14 atoms, 200 k-points, bands at 59 k-points, spin-polarised): 37 s on 16 vCPUs (Intel Xeon).", "PBEsol+U single point with band energies (14 atoms, 200 k-points, bands at 13 k-points, spin-polarised): 22 s on 4 vCPUs (AMD EPYC).", "PBEsol+U DFPT permittivity and Born charges with their ground state (14 atoms, 96 k-points, 384-point k-mesh for the field's response in a reduced basis, spin-polarised): 4.3 min on 16 vCPUs (AMD EPYC).", "phonopy, phonon spectrum and thermal properties from given force constants (7 atoms): 2 s on 4 vCPUs (Intel Xeon).", "phonopy, phonon spectrum and thermal properties from given force constants (7 atoms): 9 s on 1 vCPU (Intel Xeon).", "phonopy, phonon density of states from given force constants (7 atoms): 4 s on 1 vCPU (Intel Xeon).", "phonopy, phonon dispersion from given force constants (7 atoms): 1 s on 1 vCPU (Intel Xeon).", "Together these used 15 vCPU-hours."]}}